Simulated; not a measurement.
{"formula": "HfTi2C3", "space_group": "Immm", "property": "Bader charges", "method": {"name": "r²SCAN, with Bader's analysis of the density", "program": "our DFT code", "known_error": "In our tests on over 100 crystals, our DFT code's and VASP's mean charges of an element differed by 0.01 e in the median, and by about 0.3 e at most, in perchlorates, where our DFT code's match a calculation with all the electrons."}, "notes": ["A Bader charge is not an oxidation state: in a salt it's usually smaller, and in an alloy it also counts how the atoms share the space.", "Our own script averages the atoms' charges, and gives any maximum of the density on a bond between two like atoms of a non-metal or metalloid to those atoms.", "Electrons between the atoms, as in an electride, count as an atom's unless the density has a maximum there.", "The values leave out spin–orbit coupling."], "structure": {"cell": {"a": 3.142, "b": 4.451, "c": 9.411}, "sites": [["Hf", "2a", 0, 0, 0], ["Ti", "4i", 0, 0, 0.3326], ["C", "2d", 0.5, 0, 0.5], ["C", "4j", 0.5, 0, 0.173]], "relaxed_in": "r²SCAN", "starting_structure": "a calculated one from the Alexandria database"}, "values": {"mean_charges_e": {"Hf": 2.03, "Ti": 1.8, "C": -1.88}, "mean_basin_volumes_Å3": {"Hf": 10.6, "Ti": 8.1, "C": 13.0}}, "ground_state": {"method": "r²SCAN", "program": "our DFT code", "energy_above_hull_meV_per_atom": 49, "magnetic_order": "none"}, "run_times": {"this_property": ["Our DFT code, r²SCAN single point with Bader charges (6 atoms, 1,296 k-points): 18 s on 4 vCPUs (AMD EPYC)."]}}